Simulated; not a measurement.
{"formula": "KIrF5", "space_group": "C2/c", "property": "orbital make-up of the electronic states", "method": {"name": "r²SCAN, with Löwdin's projections of the states", "program": "our DFT code", "known_error": "In our tests on 61 crystals, our DFT code and VASP agreed within 0.05 eV on a centre and 1 point on a share nine times in ten, but another choice of orbitals often changes a share by 10 to 60% of itself, and typically moves a centre by 0.1 eV, or by 0.3 for an early metal's d and 0.7 for a metal's p."}, "notes": ["Our DFT code projects the states on free atoms' orbitals, made orthogonal by Löwdin's method, and our own script averages over energy, so counts and shares are approximate.", "A shell's centre is the mean energy of the middle 80% of its filled states, over all its element's atoms, and its marks are the means around their 10% and 90% points. Its count includes its share of the bonds, so a formally empty shell has one too.", "What a shell has below the lowest energy that is counted, as in the 2s bands of N, O and F, is left out, so its count can be short.", "Energies are from the valence-band top, and states are counted down to −12 eV, or −17 for K 3p. A shell may have gaps between its marks, so its centre is a mean and needn't be a level. Weight in a distant band can pull a mark far out, and the centre too.", "The shares of the highest filled and the lowest empty state are means over any states that are degenerate with them. Those within 0.3 eV can differ, since a flatter band nearby can outweigh that state.", "The rest of the states lies in shells that aren't named, such as most elements' outer s, or in no orbital, as between the atoms. Most metals' empty p shells aren't projected on, so their neighbours' counts and shares take in part of that weight.", "These states are calculated without spin–orbit coupling, which would split Ir 5d.", "The remaining notes are on the crystal's structure and ground state.", "With spin–orbit coupling a gap in r²SCAN is usually too narrow, so it needn't be nearer the real one than the gap without.", "The magnetic orders were compared without spin–orbit coupling, which is strong on Ir, and can change which is lowest.", "r²SCAN can choose the wrong magnetic order, or give one to a crystal that really has none."], "caution": "The crystal's structure or ground state is in some doubt; see the notes after the results.", "values": {"filled_shells": {"K 3p": {"electrons_per_atom": 6.0, "centre_eV": -11.58, "lower_mark_eV": -11.7, "upper_mark_eV": -11.5}, "Ir 5d": {"electrons_per_atom": 6.4, "centre_eV": -3.26, "lower_mark_eV": -7.1, "upper_mark_eV": -0.2}, "F 2p": {"electrons_per_atom": 5.6, "centre_eV": -4.52, "lower_mark_eV": -6.9, "upper_mark_eV": -2.4}}, "shares_within_0.3_eV_of_the_valence_band_top_percent": {"Ir 5d": 66, "F 2p": 33, "the rest": 1}, "shares_within_0.3_eV_of_the_conduction_band_bottom_percent": {"Ir 5d": 67, "F 2p": 31, "the rest": 1}, "shares_of_the_highest_filled_state_percent": {"Ir 5d": 65, "F 2p": 34, "the rest": 1}, "shares_of_the_lowest_empty_state_percent": {"Ir 5d": 68, "F 2p": 31, "the rest": 2}}, "structure": {"cell": {"a": 7.581, "b": 7.656, "c": 7.387, "beta": 94.11}, "sites": [["K", "4e", 0, 0.4708, 0.25], ["Ir", "4a", 0, 0, 0], ["F", "4e", 0, 0.1026, 0.25], ["F", "8f", -0.0675, 0.2325, 0.9286], ["F", "8f", 0.2453, -0.0579, 0.489]], "relaxed_in": "r²SCAN", "starting_structure": "a calculated one from the Alexandria database"}, "ground_state": {"method": "r²SCAN", "program": "our DFT code", "energy_above_hull_meV_per_atom": 0, "magnetic_order": "antiferromagnetic"}, "notes_on_the_results": {"notes": ["The highest energy at which K 3p holds most of the states is −11.43 eV, and the next band begins 2.45 eV above that.", "The remaining notes are on the crystal's structure and ground state.", "The crystal's relaxation moved far from the starting structure.", "Without a U, the gap in r²SCAN of a compound with moments on an open d shell can be several times too narrow."]}, "run_times": {"this_property": ["Our DFT code, r²SCAN single point with density of states (28 atoms, 4×4×4 k-mesh, 8×8×8 k-mesh for the density of states, spin-polarised): 46 s on 16 vCPUs (AMD EPYC)."]}}